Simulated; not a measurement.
{"formula": "LaAuSi", "space_group": "Immm", "property": "optical response and colour of a metal", "method": {"name": "r²SCAN", "program": "dft", "known_error": "In our tests on 21 metals, its reflectance near 633 nm missed the measured one by 4 percentage points in the median, but by 19 to 28 in copper, TiN and AuAl₂, and in an earlier test by 38 in VN."}, "notes": ["The spectrum is that of independent particles, without local fields or spin–orbit coupling. The free electrons' damping isn't calculated, but taken as 0.1 eV. The transitions between bands are smeared by 0.1 eV, and their lifetimes, which would smooth peaks and dips, are left out.", "A reflectance is a flat surface's at normal incidence, and the colour is that of its mirror reflection in daylight. They and ε are means over polarisations. The film is free-standing and has that mean ε, and the sunlight is AM1.5G. The sphere is far smaller than the wavelength, and a value for a range is a mean over photon energy. The dip is the lowest clear local minimum from 390 to 750 nm, and its place is only rough.", "r²SCAN puts the filled d bands of Au too high, so any transitions from them begin too low, in a true metal by some tenths of an eV. r²SCAN misplaces the f levels of La, so the transitions from or to them are unreliable.", "The lowest plasmon is taken as the first energy at which ε₁ rises through zero with an ε₂ under 2, or under 5 if that zero is sharp. The strongest peak of energy loss can lie far higher. Over 8 eV ε₁ often grazes zero, so the plasmon can be many eV wide, and another zero could have counted. Its energy hasn't been tested against measurement."], "caution": "The crystal's structure or ground state is in some doubt; see the notes after the results.", "structure": {"cell": {"a": 4.346, "b": 7.654, "c": 8.42}, "sites": [["La", "4i", 0, 0, 0.2623], ["Au", "4g", 0, 0.3154, 0], ["Si", "4h", 0, 0.3447, 0.5]], "relaxed_in": "r²SCAN", "starting_structure": "a calculated one from the Alexandria database"}, "values": {"unscreened_plasma_energy_of_free_electrons_eV": 2.48, "least_unscreened_plasma_energy_over_polarisations_eV": 2.38, "polarisation_of_plasmon_and_onset": "none, as they are those of the mean ε", "lowest_plasmon_eV": 12.88, "interband_onset_eV": null, "reflectance_percent": {"450 nm": 40, "550 nm": 45, "633 nm": 44, "650 nm": 45}, "permittivity_at_633_nm": {"ε1": 2.7, "ε2": 13}, "dip_in_reflectance": {"wavelength_nm": 600, "reflectance_percent": 43}, "interband_ε2": {"0.5 eV": 35, "0.75 eV": 36, "1 eV": 25, "1.25 eV": 26, "1.5 eV": 22, "2 eV": 13, "3 eV": 9.0, "5 eV": 9.2}, "colour_CIELAB": {"L*": 73, "a*": -5, "b*": 4, "C*": 7}, "sunlight_absorbed_by_an_opaque_piece_percent": 50, "daylight_through_a_10_nm_film_percent": 31, "width_of_hyperbolic_range_eV": 0.0, "absorption_of_a_small_sphere_in_water_um2_per_um3": {"400 to 700 nm": 18, "700 to 1350 nm": 6.4}, "mean_interband_ε2_from_800_to_2500_nm": 29}, "ground_state": {"method": "r²SCAN", "program": "dft", "energy_above_hull_meV_per_atom": 14, "magnetic_order": "none"}, "notes_on_the_results": {"notes": ["The free electrons' plasma energy is 2.48 eV (2.5 along a, 2.4 along b and 2.6 along c). The mean ε₁ first rises through zero at 0.44 eV, but with an ε₂ of 44 that is too damped to count as a plasmon. The lowest zero that is sharp, or has little loss, is the plasmon at 12.88 eV.", "The mean ε₂ of the transitions between bands is already over 1 at 0.3 eV, the lowest energy that is looked at, so no onset is given. A clear window, in which it stays under 1 just above the plasmon, is looked for only where the plasmon lies under 5 eV.", "At 633 nm, by axis, ε is 3.3 + 13i along a, −0.73 + 15i along b and 5.4 + 12i along c. Depending on the polarisation, it reflects 43% along a, 49% along b and 40% along c, a contrast of 10 points by the unrounded values.", "The absorption of a small sphere of it in water has no strong, clear peak between 0.5 and 5 eV, but rises to 44 μm² per μm³ by 5 eV. The sphere's plasmon needs ε₁ near −3.5 and a small ε₂.", "From 4.71 eV to 5.42 eV, ε₁ is negative for one polarisation and positive for another, and that is the widest of several such stretches. But to count as hyperbolic it has to be larger in size than ε₂ in both, and no such range is 0.05 eV wide. Within that stretch it comes nearest at 5.30 eV, where ε is −1.6 + 9.6i along a, −1.1 + 9.4i along b and 2.0 + 11i along c.", "The remaining notes are on the crystal's structure and ground state.", "The crystal lies 14 meV per atom above another structure of this formula, one built by analogy with a form of YAuSi, in space group P6_3/mmc."]}, "run_times": {"this_property": ["r²SCAN single point with independent-particle optics (6 atoms, 500 k-points, 250-point k-mesh for the optics, 99 bands, k·p interpolation between the k-points): 1.9 min on 4 vCPUs (Intel Xeon)."]}}